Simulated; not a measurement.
{"formula": "V2O5", "space_group": "Cc", "property": "point defect", "of": {"defect": "interstitial H"}, "method": {"name": "r²SCAN supercell at one k-point, searched from several starting structures in PBEsol, corrected for its size, and set against HSE06's band edges", "program": "VASP 6.6.1, with our DFT code for the band edges and the permittivity, and pydefect 0.10.1 for the correction"}, "notes": ["Charges from +1 to −1 were calculated, in a supercell of 70 atoms whose images lie 10.5 Å apart. There, at one mean-value k-point, away from Γ, VASP relaxed eleven defect structures with PBEsol, and then, with r²SCAN, the best at each charge that the defect held. A relaxation stops, often at its first step in the second functional, once it is predicted to gain under 4 meV more in the first or 8 meV in the second, and that gain is counted. One that runs out of steps may have up to 50 meV left. The size correction (after Kumagai and Oba) uses a static permittivity of 16 to 34 by axis.", "Only its likeliest places were calculated, so a lower one may have been missed. Only the nearest neighbours are listed, so longer bonds may be left out. In such a compound of V, HSE06's gap may be too wide as well as too narrow, and the levels' depths err with it. The edges' error also passes into the formation energies of charged states, and of those with a shallow or localised carrier.", "The remaining notes are on the crystal's structure and ground state.", "The gap in r²SCAN is typically 20 to 30% too narrow, by our tests."], "caution": "The crystal's structure or ground state is in some doubt; see the notes after the results.", "values": {"host_band_gap_eV": 2.98, "stable_charges": [1, 0], "further_charges_may_be_stable": true, "transition_levels": [{"charges": "+1/0", "above_valence_band_eV": 2.6, "below_conduction_band_eV": 0.37, "kind": "electron localised at the defect"}], "formation_energy_with_fermi_level_at_valence_band_top_eV": {"+1": -2.38, "0": 0.22}, "formation_energy_with_fermi_level_in_mid_gap_eV": -0.89, "growth_for_these_energies": {"favours_the_defect": "most", "chemical_potentials_from_elements_at_0_K_eV": {"H": -0.94}, "in_equilibrium_with": ["solid H₂O from the Materials Project", "solid V₆O₁₃ from the Materials Project"]}, "unpaired_electrons": {"+1": 0, "0": 1}, "capture_of_a_carrier": {"charge_before": 0, "captures": "hole", "zero_phonon_line_eV": 2.6, "relaxation_energy_eV": 0.64, "mean_phonon_energy_meV": 98, "huang_rhys_factor": 6.5, "classical_barrier_to_nonradiative_capture_eV": 1.51, "emission_peak_if_radiative_eV": 1.96, "emission_width_at_300_K_eV": 0.6}}, "structure": {"cell": {"a": 7.603, "b": 7.31, "c": 7.568, "beta": 116.41}, "sites": [["V", "4a", 0, 0.1266, 0], ["V", "4a", 0.2024, 0.2708, 0.7061], ["O", "4a", 0.1191, 0.2632, 0.9038], ["O", "4a", 0.1623, -0.0197, 0.1732], ["O", "4a", 0.3306, 0.5039, 0.3222], ["O", "4a", 0.3906, 0.245, 0.6119], ["O", "4a", 0.5167, 0.1575, 0.0203]], "relaxed_in": "r²SCAN", "starting_structure": "a calculated one from the Open Quantum Materials Database"}, "ground_state": {"method": "r²SCAN", "program": "our DFT code", "energy_above_hull_meV_per_atom": 15, "magnetic_order": "none"}, "notes_on_the_results": {"notes": ["Aligned by the mean electrostatic potential, HSE06's valence-band top lies 0.62 eV below r²SCAN's, and its conduction-band bottom 0.49 eV above r²SCAN's, whose gap is 1.86 eV with the supercell's settings. Unless it is said below, a deep level stays put while those edges move, so its depth changes by that edge's shift.", "At the level (+1/0) the electron is localised on a single V (one with 6 O neighbours). Its energy is taken from the orbital that it fills, in the distorted cell with that orbital empty, since r²SCAN would spread it out, and moves with the conduction-band bottom from r²SCAN to HSE06. It isn't known whether the defect can turn negative, since no starting structure put a second electron into the first one's distortion.", "At a charge of +1, it has 1 O at 1.01 Å. At a charge of 0 the defect has the localised electron. 73% of its orbital is on one V. The V's 6 bonds to O, of 1.60 to 2.61 Å, change by between −0.03 and +0.10 Å.", "From H₂ gas at 1000 K and 1 bar, whatever else that would form, H⁺ costs −2.61 eV with the Fermi level at the valence-band top.", "At a charge of 0 the defect can capture a hole from the valence-band top, which frees 2.60 eV. The atoms then move, by 1.2 amu^½ Å in mass-weighted distance, and give 0.64 eV to phonons, so the emission peaks at 1.96 eV. Of that relaxation, 0.27 eV is the correction for the cell's size, mostly for the ions' polarisation beyond it. The motion and its forces are only those within the cell. By the forces that set off that motion, the phonons' mean energy is 98 meV, and so the Huang–Rhys factor is 6.5. That makes the band 0.59 eV wide at half its height in the cold, and 0.60 eV at 300 K. The two states' parabolas cross 1.5 eV up, which is the classical barrier to capture without light. Any error in HSE06's gap passes into these energies. Stiff modes rule the phonons' mean energy, so the Huang–Rhys factor is a lower bound. The hole is taken from its band's edge, though by this method it first traps itself in this crystal, by 0.35 eV, which would lower the zero-phonon line by as much. In our tests in GaN, this method's emission peaks were 0.15 to 0.9 eV too low.", "By this method an electron also traps itself in the perfect crystal, by 0.19 eV, so no more than the rest of its depth binds it to the defect.", "H₂ and O₂ are taken as no richer than at 1000 K and 1 bar, and all else is at 0 K. Steam and hydrogen's other gaseous compounds are counted only as solids at 0 K, so in a crystal that hydrogen reduces easily the true formation energy is higher. With the Fermi level less than 2.38 eV above the valence-band top its energy is below zero, so it would form until it had pushed the Fermi level back.", "The remaining notes are on the crystal's structure and ground state.", "The crystal lies 15 meV per atom above another structure of this formula, one from our own calculations in space group P4/n."], "on_the_method": {"known_error": "This sort of defect wasn't checked systematically, but donors' levels deeper than 0.1 eV were 0.4 eV from measured ones on average, and anion vacancies' 0.6 eV; formation energies were 0.5 eV off for Schottky and Frenkel pairs, nearly all in halides, and a like calculation of neutral oxygen vacancies was 0.8 eV off."}}, "run_times": {"this_property": ["Our DFT code, r²SCAN single point (14 atoms, 63 k-points): 11 s on 4 vCPUs (AMD EPYC).", "Our DFT code, HSE06 single point with band energies (14 atoms, 63 k-points, bands at 2 k-points): 73 s on 16 vCPUs (AMD EPYC).", "Our DFT code, r²SCAN single point with band energies (14 atoms, 96 k-points, bands at 4 k-points): 15 s on 4 vCPUs (AMD EPYC).", "Our DFT code, r²SCAN DFPT Γ-point phonons, permittivity and Born charges with their ground state (14 atoms, 100 k-points, further k-points of its own for the field's response): 50 s on 16 vCPUs (AMD EPYC).", "pydefect, finite-size charge corrections, 18 runs: 2 to 4 s each on 4 vCPUs, summing to 46 s.", "Its runs, timed or not, include those on the perfect crystal, and any on an element, but not those behind its hull of competing phases."]}}